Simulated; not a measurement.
{"formula": "Ag3Sn", "space_group": "Imm2", "property": "relaxed structure and formation energy", "method": {"name": "r²SCAN", "program": "dft", "known_error": "On alloys and other crystals with few anions or none in our tests, it missed measured formation enthalpies by 0.05 eV per atom and volumes by 1.5% on average. Its competing phases and elements may have used one too. Put on one zero, their energies agreed within 0.13 meV per atom in nine of ten, but about one magnetic run in fifty ended in another state."}, "notes": ["A learned potential took the relaxation's first steps, and DFT finished it. No distortion of lower symmetry was looked for, except any that an order of spins or orbitals brings, so the crystal may be unstable against one.", "The values with spin–orbit coupling rest on a further run, with no atom moved. All the others leave it out.", "The hull is built from a list of measured and predicted phases of these elements, in the same method. Most of those were relaxed by a learned potential and then loosely by DFT, which in a few left the potential's cell as it was.", "In our tests the cohesive energies of 22 transition metals missed by 0.4 eV per atom on average, and a compound carries its elements' errors in proportion.", "The states at the Fermi level are averaged over about 0.1 eV.", "A label such as Ag1 counts that element's sites, in the structure's order.", "The formation energy is relative to fcc Ag and grey Sn.", "r²SCAN puts grey tin, the reference for Sn, about 0.1 eV per atom too far below white tin, the metal (against the real difference in Mehl et al., arXiv:2010.07168). So a metal's formation energy can be about 0.1 eV too high for each Sn atom, as our fit to measured intermetallics also finds, with a wide scatter. That changes its energy above the hull only where elemental Sn is a competing phase."], "values": {"formation_energy_eV_per_atom": 0.061, "energy_above_hull_meV_per_atom": 61, "cohesive_energy_eV_per_atom": 2.91, "band_gap_eV": 0.0, "states_at_fermi_level_per_eV_per_atom": 0.27, "unenhanced_sommerfeld_coefficient_mJ_per_K2_per_mol_of_atoms": 0.65, "density_g_per_cm3": 9.66, "volume_Å3_per_atom": 19.0, "magnetic_order": "none", "formation_energy_with_spin_orbit_eV_per_atom": 0.064, "band_gap_with_spin_orbit_eV": 0.0, "states_at_fermi_level_with_spin_orbit_per_eV_per_atom": 0.28, "dimensions_of_bonding": 3, "is_polar": true, "nearest_neighbours_Å": {"Ag–Sn": 2.91, "Ag–Ag": 2.93}, "neighbours": {"Ag1": "8 Ag (4 at 2.93, 2 at 2.95 and 2 at 3.15 Å) and 4 Sn (2 at 2.97 and 2 at 3.04 Å) [anticuboctahedron]", "Ag2": "3 Sn (1 at 2.91 and 2 at 2.98 Å) and 9 Ag at 2.93 to 3.15 Å [anticuboctahedron]", "Sn": "10 Ag at 2.91 to 3.04 Å and 2 Sn at 3.15 Å [anticuboctahedron]"}, "lowest_mixture_of_other_formulas": [{"formula": "Ag", "share_of_atoms": 0.75}, {"formula": "Sn", "share_of_atoms": 0.25}], "energy_above_that_mixture_meV_per_atom": 61}, "measured": ["Measured on Ag3Sn (Pmmn): band gap 0 eV (a metal, no gap).", "Measured on Ag3Sn (Pmmn): density 9.83 g/cm³ (aged filings).", "Measured on Ag3Sn (Cu3Ti type (oP8), Pmmn): density 9.93 g/cm³.", "Measured on Ag3Sn (ε, Pmmn): formation enthalpy -16.7 kJ/mol (298 K, nominal composition Ag0.744Sn0.256, tin solution calorimetry).", "Measured on Ag3Sn (Pmmn): formation enthalpy -18.8 kJ/mol (extrapolated from measurements at 327 to 427 K, at 298 K, by electromotive force measurements).", "Measured on Ag3Sn (Pmmn): volume 18.49 Å³/atom (diffraction)."], "structure": {"cell": {"a": 3.149, "b": 9.442, "c": 5.113}, "sites": [["Ag", "2a", 0, 0, 0], ["Ag", "4d", 0, 0.2545, 0.3347], ["Sn", "2b", 0, 0.5, 0.9918]], "relaxed_in": "r²SCAN", "before_relaxation": {"source": "a calculated one from the Alexandria database", "space_group": "Imm2", "cell": {"a": 3.236, "b": 9.504, "c": 5.111}, "sites": [["Ag", "2a", 0, 0, 0], ["Ag", "4d", 0, 0.2543, 0.3433], ["Sn", "2b", 0, 0.5, 0.9913]]}}, "notes_on_the_results": {"notes": ["Another structure of this formula, one built by analogy in space group Cmcm, lies 43 meV per atom below the crystal. That structure has a formation energy of 0.018 eV per atom and 18.9 Å³ per atom, and is listed with 32 atoms in its primitive cell. On its own mesh of k-points, that structure's gap is zero in r²SCAN.", "Another structure of this formula, a measured one (COD 9011118) in space group Pmmn, lies 41 meV per atom below the crystal.", "No lower state came from starting with parallel spins."]}, "run_times": {"relaxation_and_ground_state": ["The learned potential PET-MAD, first guess at the structure, which DFT may not use (4 atoms): 12 s on 4 vCPUs (Intel Xeon).", "r²SCAN single point, 4 runs (4 atoms): from 7 s (480 k-points, light settings) to 11 s (480 k-points, spin-polarised, light settings) on 4 vCPUs (AMD EPYC), summing to 36 s.", "r²SCAN relaxation (4 atoms, 480 k-points, 5 steps): 14 s on 4 vCPUs (AMD EPYC).", "r²SCAN relaxation (4 atoms, 3,000 k-points, 7 steps): 29 s on 16 vCPUs (AMD EPYC).", "r²SCAN single point with band energies (4 atoms, 540 k-points, bands at 478 k-points): 21 s on 4 vCPUs (AMD EPYC).", "r²SCAN single point with density of states (4 atoms, 2,000 k-points): 21 s on 4 vCPUs (AMD EPYC).", "r²SCAN+SOC single point with density of states (4 atoms, 2,000 k-points): 26 s on 16 vCPUs (AMD EPYC).", "Together these used 22 vCPU-minutes."]}}